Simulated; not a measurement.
{"series": "H2* → 2 H* on CsCl-type RuSi(110)", "what_changes": "the layer that covers the face", "about": "These values are gathered from the members' own records, and the series may have further members that aren't given here. A pair of members is compared in the methods that have both. The methods disagree on it if two put it in opposite orders, each by more than any stated margin, and it's otherwise too close to tell if one is within that margin. Signs are counted likewise. A percentage is null where the mean size is within the margin. Agreement between methods doesn't show that they're right.", "quantities": [{"quantity": "the top above the free molecule, in eV", "methods_and_checks": ["Plane-wave PAW DFT. rev-vdW-DF2 made the structures and vibrations, from starts that learned potentials proposed, and r²SCAN+rVV10, optB88-vdW and RPBE are single points on those structures. optB88-vdW is close kin to rev-vdW-DF2, so their agreement shows little. RPBE has no dispersion, so it binds large fragments too weakly, to the slab and to each other. A star marks what is adsorbed. Energies are electronic, with no zero-point energy unless they say so. PET-MAD ran with D3 dispersion. A covered cell keeps its whole layer, and no barrier to getting through that is counted. Against 15 barriers of small molecules on Ru, Rh, Ir and NiAl, derived from measurements (three are those of functionals that match molecular beams, one of them RPBE), the mean absolute error was 0.41 eV (46% of the mean size) in rev-vdW-DF2, 0.50 (55%) in r²SCAN+rVV10, 0.35 (39%) in optB88-vdW and 0.16 (18%) in RPBE. On average rev-vdW-DF2 put the 7 from the gas 0.56 eV (77%) too low, the 5 splittings on the surface 0.29 eV (31%) too low and the 3 recombinations 0.28 eV (22%) too high. In rev-vdW-DF2, 29 differences between them of over 0.2 eV (0.87 on average) were 58% off, and 86% had the right sign. So rev-vdW-DF2 missed our pass mark (0.2 eV and 25%, with differences under 50% off and 85% right in sign). RPBE met it. Trends between faces are barely tested. No measured case had a halogen, a precursor or a large ligand, or was on Mo or a silicide. That check is of clean faces. Among spectators only two values were checked, water's binding among O on Ru and CO's barrier to burning among O on Rh (with 0.44 of a layer, against the measured 0.5), and the mean absolute error was 0.18 eV (20% of the mean size) in rev-vdW-DF2, 0.33 (37%) in r²SCAN+rVV10, 0.18 (21%) in optB88-vdW and 0.27 (30%) in RPBE. These are too few for a pass."], "members": [{"member": "none", "rev-vdW-DF2": -0.25, "r²SCAN+rVV10": -0.39, "optB88-vdW": -0.14, "RPBE": -0.03}, {"member": "P*, 6 in the cell, or 6.2 a nm²", "rev-vdW-DF2": 0.62, "r²SCAN+rVV10": 0.59, "optB88-vdW": 0.67, "RPBE": 0.86}, {"member": "Cl*, 8 in the cell, or 8.2 a nm²", "note": "Its own record lists doubts. ", "rev-vdW-DF2": 0.56, "r²SCAN+rVV10": 0.52, "optB88-vdW": 0.64, "RPBE": 0.83}, {"member": "H*, 14 in the cell, or 14.4 a nm²", "note": "Its own record lists doubts.", "rev-vdW-DF2": -0.01, "r²SCAN+rVV10": -0.21, "optB88-vdW": 0.16, "RPBE": 0.2}, {"member": "Si*, 14 in the cell, or 14.4 a nm²", "note": "Its own record lists doubts.", "rev-vdW-DF2": 0.83, "r²SCAN+rVV10": 0.76, "optB88-vdW": 0.84, "RPBE": 1.03}], "agreement": {"margin": 0.05, "all methods but RPBE": {"on_each_member's_sign": {"agree": 4, "disagree": 1}, "on_each_pair's_order": {"agree": 9, "disagree": 0, "too_close_to_tell": 1}}, "all methods": {"on_each_member's_sign": {"agree": 3, "disagree": 1, "too_close_to_tell": 1}, "on_each_pair's_order": {"agree": 9, "disagree": 0, "too_close_to_tell": 1}}, "r²SCAN+rVV10 against rev-vdW-DF2": {"on_each_member's_sign": {"agree": 4, "disagree": 0, "too_close_to_tell": 1}, "on_each_pair's_order": {"agree": 10, "disagree": 0}, "mean_difference": -0.096, "mean_absolute_difference_as_percent_of_the_mean_size": 21.1, "mean_absolute_difference_in_changes_between_members_as_percent_of_their_mean_size": 15.8}, "optB88-vdW against rev-vdW-DF2": {"on_each_member's_sign": {"agree": 4, "disagree": 0, "too_close_to_tell": 1}, "on_each_pair's_order": {"agree": 9, "disagree": 0, "too_close_to_tell": 1}, "mean_difference": 0.084, "mean_absolute_difference_as_percent_of_the_mean_size": 18.5, "mean_absolute_difference_in_changes_between_members_as_percent_of_their_mean_size": 13.6}, "RPBE against rev-vdW-DF2": {"on_each_member's_sign": {"agree": 3, "disagree": 0, "too_close_to_tell": 2}, "on_each_pair's_order": {"agree": 9, "disagree": 0, "too_close_to_tell": 1}, "mean_difference": 0.228, "mean_absolute_difference_as_percent_of_the_mean_size": 50.2, "mean_absolute_difference_in_changes_between_members_as_percent_of_their_mean_size": 6.1}}}]}